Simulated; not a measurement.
{"formula": "AgTaS3", "space_group": "Cmcm", "property": "Bader charges", "method": {"name": "r²SCAN, with Bader's analysis of the density", "program": "our DFT code", "known_error": "In our tests on over 100 crystals, our DFT code's and VASP's mean charges of an element differed by 0.01 e in the median, and by about 0.3 e at most, in perchlorates, where our DFT code's match a calculation with all the electrons."}, "notes": ["A Bader charge is not an oxidation state: in a salt it's usually smaller, and in an alloy it also counts how the atoms share the space.", "Our own script averages the atoms' charges, and gives any maximum of the density on a bond between two like atoms of a non-metal or metalloid to those atoms.", "Electrons between the atoms, as in an electride, count as an atom's unless the density has a maximum there.", "The values leave out spin–orbit coupling.", "The remaining notes are on the crystal's structure and ground state.", "A real form can lie above another if it is made at high pressure or temperature. DFT can also misrank two forms, as r²SCAN puts rutile above anatase, and hcp Co above bcc.", "r²SCAN puts Cu's and Ag's filled d levels too high, so such a compound's gap is typically 0.6 to 1.1 eV too narrow, and can close."], "caution": "The crystal's structure or ground state is in some doubt; see the notes after the results.", "structure": {"cell": {"a": 3.387, "b": 14.137, "c": 7.781}, "sites": [["Ag", "4a", 0, 0, 0], ["Ta", "4c", 0, 0.2627, 0.25], ["S", "4c", 0, 0.8962, 0.25], ["S", "8f", 0, 0.3266, 0.5707]], "relaxed_in": "r²SCAN", "starting_structure": "a calculated one from the Materials Project"}, "values": {"mean_charges_e": {"Ag": 0.46, "Ta": 2.11, "S": -0.86}, "mean_basin_volumes_Å3": {"Ag": 20.4, "Ta": 11.7, "S": 20.3}}, "ground_state": {"method": "r²SCAN", "program": "our DFT code", "energy_above_hull_meV_per_atom": 11, "magnetic_order": "none"}, "notes_on_the_results": {"notes": ["The remaining notes are on the crystal's structure and ground state.", "The crystal's relaxation began in space group Cmc2_1 with 10 atoms in the primitive cell, and ended within 0.03 Å of the higher symmetry of space group Cmcm.", "The crystal lies 11 meV per atom above another structure of this formula, one from our own calculations in space group P-1."]}, "run_times": {"this_property": ["Our DFT code, r²SCAN single point with Bader charges (10 atoms, 540 k-points): 48 s on 4 vCPUs (AMD EPYC)."]}}